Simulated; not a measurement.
{"formula": "Sr2Ir(OH)8", "space_group": "P2_1/c", "property": "surface energy and band edges", "of": {"face": "(0 0 1)", "termination": "H, with O at 0.57 Å, Sr at 1.00 Å, half a plane of O at 1.79 Å, OH at 1.88 Å, 2 H at 2.27 Å, O at 2.48 Å, H at 2.75 Å, Ir at 3.16 Å, O at 3.32 Å and Sr at 3.75 Å beneath it as cut"}, "method": {"name": "r²SCAN on a slab", "program": "dft"}, "notes": ["The cut isn't flat, but goes round some atoms.", "The cut breaks 18.3 Sr–O (2.57 to 2.76 Å) bonds per nm², besides 9.1 H···O (1.62 to 2.22 Å) hydrogen bonds, for the two new faces together.", "The slab is bare and stoichiometric. A learned potential (PET-OMat) chose its cut and starting positions, from which r²SCAN relaxed it.", "The values leave out spin–orbit coupling.", "The remaining notes are on the crystal's structure and ground state.", "The magnetic orders were compared without spin–orbit coupling, which is strong on Ir, and can change which is lowest.", "r²SCAN can choose the wrong magnetic order, or give one to a crystal that really has none."], "caution": "Some of these results are doubtful; see the notes after them.", "values": {"surface_energy_J_per_m2": null, "ionisation_energy_eV": null, "electron_affinity_eV": null}, "structure": {"cell": {"a": 5.966, "b": 11.012, "c": 5.955, "beta": 112.73}, "sites": [["Sr", "4e", 0.2768, 0.1263, 0.6065], ["Ir", "2a", 0, 0, 0], ["O", "4e", 0.0224, 0.1695, 0.8758], ["O", "4e", 0.1144, 0.5629, 0.2495], ["O", "4e", 0.3485, 0.0272, 0.2324], ["O", "4e", 0.4388, 0.7299, 0.4715], ["H", "4e", 0.1393, 0.695, 0.734], ["H", "4e", 0.2395, 0.6259, 0.3346], ["H", "4e", 0.3611, 0.7406, 0.0761], ["H", "4e", 0.411, 0.0912, 0.1607]], "relaxed_in": "r²SCAN", "starting_structure": "a measured one from the Crystallography Open Database", "slab": {"atoms": 76, "thickness_A": 11.0, "surface_cell": {"a": 5.97, "b": 11.01, "gamma": 90.0}}}, "ground_state": {"method": "r²SCAN", "program": "dft", "energy_above_hull_meV_per_atom": 0, "magnetic_order": "ferromagnetic", "kind_of_order_is_decided_in_this_method": false}, "notes_on_the_results": {"notes": ["More than 3.5 Å below the face, neighbouring atoms move 1.1 Å against each other as the slab relaxes, so it may no longer be a piece of this crystal. So its figures are unreliable, and none is given as a value.", "The remaining notes are on the crystal's structure and ground state.", "The magnetic order is undecided, since the lowest states are too close to rank with confidence.", "The gap depends on the order: in r²SCAN and on the same k-points, another state, with opposed spins and no net moment, has a gap that is 0.06 eV wider.", "Without a U, the gap in r²SCAN of a compound with moments on an open d shell can be several times too narrow."], "on_the_method": {"known_error": "None applies, since it gives no value."}}, "run_times": {"this_property": ["The learned potential PET-OMat, first guess at the structure, which DFT may not use (38 atoms): 11 s on 4 vCPUs (AMD EPYC).", "The learned potential PET-OMat, screening and relaxations of candidate slabs, 4 runs: from 3.5 min (at most 96 atoms, 1 face) to 25 min (at most 200 atoms, 12 faces) on 16 vCPUs (AMD EPYC), summing to 39 min.", "r²SCAN relaxation in a fixed cell, 5 runs (spin-polarised, cell with vacuum): from 48 s (38 atoms, 16 k-points, 6 steps) to 2.9 min (76 atoms, 16 k-points, 7 steps) on 16 vCPUs, summing to 8.2 min.", "r²SCAN single point, 10 runs (spin-polarised): from 10 s (38 atoms, 9 k-points, cell with vacuum) to 79 s (114 atoms, 15 k-points, cell with vacuum) on 16 vCPUs, summing to 7.5 min.", "r²SCAN single point with band energies, 4 runs (spin-polarised): from 12 s (38 atoms, 20 k-points, bands at 1 k-point) to 1.7 min (76 atoms, 25 k-points, bands at 38 k-points, cell with vacuum) on 16 vCPUs, summing to 3.5 min.", "HSE06 single point with band energies (38 atoms, 20 k-points, bands at 3 k-points, spin-polarised): 1.7 min on 16 vCPUs (Intel Xeon).", "HSE06 single point, 2 runs (spin-polarised, cell with vacuum): 1.8 min (38 atoms, 9 k-points) and 2.6 min (76 atoms, 6 k-points) on 16 vCPUs.", "Together these used 17 vCPU-hours.", "These runs were for 3 cuts of its faces together."]}}